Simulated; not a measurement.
{"formula": "BaCr2P2", "space_group": "I4/mmm", "property": "altermagnetism and spin splitting", "method": {"name": "r²SCAN", "program": "dft", "known_error": "Its classing of a given order agreed with a second analysis for all 137 antiferromagnets in our tests, so it is as sure as the calculated order and structure."}, "notes": ["In the calculated order, spins are opposed in all of the Cr–Cr pairs at 2.85 Å and in none at 4.02 Å. The real crystal's pattern can be another.", "The remaining notes are on the crystal's structure and ground state.", "r²SCAN can give a metal moments that are too large, or that the real one lacks, and can choose the wrong order.", "r²SCAN's large moments on Cr made several metals' volumes over 5% too large in our tests."], "values": {"is_altermagnet": false, "largest_spin_moment_within_a_sphere_μB": 2.8}, "structure": {"cell": {"a": 4.024, "c": 12.7}, "sites": [["Ba", "2a", 0, 0, 0], ["Cr", "4d", 0, 0.5, 0.25], ["P", "4e", 0, 0, 0.3529]], "relaxed_in": "r²SCAN", "starting_structure": "a calculated one, made by putting other elements into a structure from the Materials Project or the Crystallography Open Database and relaxing it with the learned potential PET-OMat"}, "ground_state": {"method": "r²SCAN", "program": "dft", "energy_above_hull_meV_per_atom": 0, "magnetic_order": "antiferromagnetic"}, "notes_on_the_results": {"notes": ["It isn't an altermagnet, since a translation takes one spin's atoms to the other's, which makes the two spins' bands the same at every k-point. None of the orders that were searched is one."]}}